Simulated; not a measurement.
{"formula": "Bi", "space_group": "R-3m", "property": "relaxed structure and ground state", "method": {"name": "optB88-vdW", "program": "VASP 6.6.1", "in_general": "The crystal is relaxed with density functional theory in VASP, a plane-wave PAW code, using optB88-vdW, a nonlocal van der Waals functional, with spin. DFT starts from a learned potential's guess (PET-MAD or PET-OMat) where that lies near the starting structure, and from the starting structure too where the guess goes far. A few collinear magnetic orders are tried wherever a moment survives, and the relaxation keeps the starting symmetry unless such an order lowers it. All this is at 0 K, for perfectly ordered crystals, without zero-point energy, spin–orbit coupling or a Hubbard U. VASP gives the energies, forces and stresses, and our own optimiser moves the atoms and the cell, with the stress corrected for the finite cutoff."}, "structure": {"cell": {"a": 4.587, "c": 12.017}, "sites": [["Bi", "6c", 0, 0, 0.2342]], "relaxed_in": "optB88-vdW", "starting_structure": "a measured one from the Crystallography Open Database", "before_relaxation": {"space_group": "R-3m", "cell": {"a": 4.546, "c": 11.862}, "sites": [["Bi", "6c", 0, 0, 0.2339]]}}, "values": {"volume_Å3_per_atom": 36.5, "density_g_per_cm3": 9.51, "formation_energy_eV_per_atom": 0.0, "band_gap_eV": 0.0, "magnetic_order": "none"}, "measured": ["Measured at 298 K: a = 4.546 Å and c = 11.862 Å (Schiferl and Barrett, Journal of Applied Crystallography, 1969; COD 9009658). The relaxed volume is 3.1% larger. In the measured cell, the relaxed fractional coordinates put every atom within 0.01 Å of its measured place."], "notes_on_the_results": {"notes": ["Relaxed Bi: space group R-3m, 2 atoms in the primitive cell, 36.50 Å³ per atom, 9.51 g/cm³", "Neighbours: Bi has 6 Bi (3 at 3.11 and 3 at 3.56 Å) [octahedron, uneven bonds, angles 80 to 95°].", "The strongest bonds, judged by their lengths, form a three-dimensional network, which would be layers without the Bi–Bi bonds of 3.56 Å or more.", "Formation energy: 0.000 eV per atom, from rhombohedral Bi (space group R-3m).", "Magnetism: no moments survive from a start with parallel spins.", "Band gap (optB88-vdW): none, as the valence and conduction bands overlap, by at least 0.26 eV. The density of states at the Fermi level, averaged over about 0.1 eV, is 0.09 per eV per atom."]}, "run_times": {"this_calculation": ["VASP, optB88-vdW single point (2 atoms, 4×4×4 k-mesh, spin-polarised, light settings): 8 s on 16 vCPUs (AMD EPYC).", "The learned potential PET-OMat, finite-difference Hessian to precondition DFT's relaxation, 2 runs (2 atoms): 9 to 12 s each on 4 vCPUs (AMD EPYC).", "VASP, optB88-vdW relaxation, 2 runs (2 atoms): 73 s (5×5×5 k-mesh, 5 steps) and 73 s (320 k-points, 4 steps) on 16 vCPUs (Intel Xeon).", "VASP, optB88-vdW single point with band energies (2 atoms, 320 k-points, bands at 833 k-points): 46 s on 16 vCPUs (AMD EPYC).", "Together these used 55 vCPU-minutes."]}}